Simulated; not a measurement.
{"formula": "LaFeSi2", "space_group": "Cmcm", "property": "a calculation that gave no result", "of": {"calculation": "a core-hole calculation", "settings": {"element": "La"}}, "method": {"name": "a core-hole calculation in r²SCAN, for the crystal as relaxed in r²SCAN", "program": "VASP 6.6.1"}, "notes": ["The remaining notes are on the crystal's structure and ground state.", "r²SCAN puts the magnetic metals Cr, Fe and Co too low in energy beside many of their compounds, so one that has been made can seem unstable, most of all where that element is among its competing phases.", "r²SCAN can give a metal moments that are too large, or that the real one lacks, and can choose the wrong order."], "caution": "The crystal's structure or ground state is in some doubt; see the notes after the results.", "structure": {"cell": {"a": 4.224, "b": 17.22, "c": 4.091}, "sites": [["La", "4c", 0, 0.1051, 0.25], ["Fe", "4c", 0, 0.7498, 0.25], ["Si", "4c", 0, 0.3158, 0.25], ["Si", "4c", 0, 0.4632, 0.25]], "relaxed_in": "r²SCAN", "starting_structure": "a calculated one from the Materials Project"}, "ground_state": {"method": "r²SCAN", "program": "our DFT code", "energy_above_hull_meV_per_atom": 3, "magnetic_order": "antiferromagnetic"}, "notes_on_the_results": {"notes": ["It was stopped before it finished.", "The remaining notes are on the crystal's structure and ground state.", "In its magnetic order, a distortion strains the crystal by up to 0.8%, which is averaged out in the structure that is given."]}, "run_times": {"this_calculation": ["VASP, r²SCAN ground state with its core levels (16 atoms, 350 k-points, spin-polarised): 5.1 h on 16 vCPUs (AMD EPYC).", "VASP, r²SCAN ΔSCF core-level binding energy from a ground state and a core-hole run, unfinished (64 atoms, 3×3×3 k-mesh, spin-polarised): 16 h on 16 vCPUs (Intel Xeon).", "Together these used 338 vCPU-hours."]}}